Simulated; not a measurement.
{"formula": "Rh2InSi2", "space_group": "I4/mmm", "property": "plasma frequency and Fermi velocity", "method": {"name": "r²SCAN", "program": "The DFT code and BoltzTraP2 26.3.1", "known_error": "In our tests on 28 metals, its plasma frequencies missed the measured ones by 13% in the median and were mostly too high, most of all in the magnets Fe and FeSn, at 1.7 and 2.6 times the measured."}, "notes": ["BoltzTraP2 interpolated the bands from 244 irreducible k-points. The sums over the Fermi surface are at 300 K, without spin–orbit coupling. The plasma frequency is Drude's, unscreened. All electrons are taken to have one mean free path λ, which isn't calculated. Correlations that make electrons heavier are left out."], "values": {"plasma_frequency_eV": 5.17, "rms_fermi_velocity_1e5_m_per_s": 8.0, "resistivity_times_mean_free_path_1e-16_ohm_m2": 15.7, "lowest_plasma_frequency_eV": 3.94, "highest_plasma_frequency_eV": 5.68, "resistivity_times_mean_free_path_along_best_axis_1e-16_ohm_m2": 13.6, "resistivity_times_mean_free_path_along_worst_axis_1e-16_ohm_m2": 22.9}, "structure": {"cell": {"a": 3.605, "c": 12.056}, "sites": [["Rh", "4e", 0, 0, 0.3779], ["In", "2a", 0, 0, 0], ["Si", "4d", 0, 0.5, 0.25]], "relaxed_in": "r²SCAN", "starting_structure": "a calculated one from the Alexandria database"}, "ground_state": {"method": "r²SCAN", "program": "dft", "energy_above_hull_meV_per_atom": 57, "magnetic_order": "none"}, "notes_on_the_results": {"notes": ["The plasma frequency is 5.68 eV in the ab plane and 3.94 along c, with a root mean square of 5.17. On their own k-mesh, these sums have 0.25 states per eV and atom at the Fermi level.", "The resistivity times λ is 13.6 × 10⁻¹⁶ Ω m² in the ab plane and 22.9 along c, with a harmonic mean of 15.7."]}, "run_times": {"this_property": ["r²SCAN single point with band energies, 3 runs (5 atoms, 576 k-points): from 8 s (bands at 320 k-points) to 23 s (bands at 244 k-points) on 4 vCPUs, summing to 48 s.", "BoltzTraP2, band interpolation and Boltzmann transport, 2 runs (5 atoms, 4 bands): 12 s (100 irreducible k-points) and 13 s (244 irreducible k-points) on 4 vCPUs (AMD EPYC).", "Together these used 4.9 vCPU-minutes."]}}